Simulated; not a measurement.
{"formula": "NaLiCeS3", "space_group": "P2_1/m", "property": "refractive index and optical absorption", "method": {"name": "r²SCAN by independent particles, moved to HSE06's gap, without excitons, local fields, phonons or spin–orbit coupling", "program": "dft", "known_error": "In our tests on 54 crystals with direct gaps over 1.2 eV, it missed the refractive index measured below the gap by 3% on average, while Abbe numbers were about a quarter too high, and absorption near the edge was often only half the measured."}, "notes": ["r²SCAN misplaces the f levels of Ce, so the transitions from or to them are unreliable.", "The onsets share the error of HSE06's gap. In our three tests on gaps that end in an empty f level, HSE06 without spin–orbit coupling lay 0 to 1.1 eV above the measured optical gap.", "The remaining notes are on the crystal's structure and ground state.", "r²SCAN leaves the 4f electron of trivalent Ce at the Fermi level, which can make an insulator a metal. A partly filled 4f shell has several states in r²SCAN, and a calculation can end in one that is up to 0.1 eV per atom above the lowest.", "The gap in r²SCAN is typically 20 to 30% too narrow, by our tests."], "caution": "Some of these results are doubtful; see the notes after them.", "structure": {"cell": {"a": 6.876, "b": 4.073, "c": 9.435, "beta": 91.73}, "sites": [["Na", "2e", 0.0872, 0.25, 0.1776], ["Li", "2e", 0.7928, 0.25, 0.4806], ["Ce", "2e", 0.4052, 0.25, 0.8109], ["S", "2e", 0.0842, 0.25, 0.6594], ["S", "2e", 0.4431, 0.25, 0.3345], ["S", "2e", 0.7246, 0.25, 0.0088]], "relaxed_in": "r²SCAN", "starting_structure": "a calculated one from the Alexandria database"}, "values": {"refractive_index_at_long_wavelengths": 2.43, "electronic_permittivity": 5.89, "refractive_index_at_589_nm": 2.81, "refractive_index_at_589_nm_by_polarisation": {"at 35° from a": 2.57, "along b": 2.9, "at 37° from c": 2.94}, "birefringence_at_long_wavelengths": 0.22, "birefringence_at_589_nm": 0.364, "abbe_number": null, "onset_of_direct_absorption_at_1_per_μm_eV": 2.32, "onset_above_band_gap_eV": 0.24, "onset_of_direct_absorption_at_10_per_μm_eV": 2.48, "direct_absorption_at_589_nm_per_μm": 0, "efficiency_of_an_ideal_solar_cell_0.5_μm_thick_by_direct_absorption_percent": 14.5}, "ground_state": {"method": "r²SCAN", "program": "dft", "energy_above_hull_meV_per_atom": 37, "magnetic_order": "none"}, "notes_on_the_results": {"notes": ["Every transition is moved up by 1.02 eV, which makes the least direct gap 2.23 eV, as in HSE06. The band gap in HSE06 is 2.09 eV, and without phonons nothing is absorbed between the two.", "The transition across r²SCAN's least direct gap, at Γ, is forbidden or nearly so: its Kane energy 2|p|²/m is under 0.01 eV. The first transition at that point whose mean Kane energy is 1 eV or more lies 2.75 eV higher.", "The polarisations' onsets lie close together: their spread, from where one reaches 1 per μm to where all do, is 0.07 eV.", "Up to 9 eV, the mean ε₂, smoothed by 0.1 eV, has peaks of 6.2 at 2.8 eV, 4.6 at 5.5 eV and 7.2 at 7.9 eV.", "The mean index rises by 0.5378 from 656 to 486 nm, for an Abbe number of 3.4, which doesn't count, since the crystal absorbs at or near those wavelengths.", "Sunlight (AM1.5G) offers 12.8 mA/cm² above the band gap of 2.09 eV, of which a film 500 nm thick on a mirror, with no reflection at its front, absorbs 8.9 by direct transitions. With only the radiative loss of a perfect absorber with that gap, a film's efficiency would be 14.5%.", "Spin–orbit coupling, which is left out, narrows the band gap by 0.10 eV, and may move the onsets by as much.", "The remaining notes are on the crystal's structure and ground state.", "The crystal's relaxation moved far from the starting structure.", "Its Ce comes out tetravalent, with no moment, which is doubtful in a compound without N, O, F or Cl: in our tests Ce was trivalent in all 30 such compounds that had a gap and a measured structure, though most of their formulas ask for that. So the real crystal, if it exists, may have moments on Ce, and then a narrower gap or none, whatever the method's usual error."]}, "run_times": {"this_property": ["HSE06 single point with band energies (12 atoms, 72 k-points, bands at 4 k-points): 3.0 min on 16 vCPUs (Intel Xeon).", "r²SCAN single point with independent-particle optics (12 atoms, 60 k-points, 30-point k-mesh for the optics, 116 bands, k·p interpolation between the k-points): 92 s on 4 vCPUs (Intel Xeon).", "r²SCAN single point with independent-particle optics (12 atoms, 60 k-points, 1 k-point for the optics, 42 empty bands): 31 s on 4 vCPUs (Intel Xeon).", "Together these used 56 vCPU-minutes."]}}